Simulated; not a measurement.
{"formula": "C28H30O2S2", "space_group": "P-1", "property": "orbital make-up of the electronic states", "method": {"name": "r²SCAN+rVV10, with Löwdin's projections of the states", "program": "our DFT code", "known_error": "In our tests on 61 crystals, our DFT code and VASP agreed within 0.05 eV on a centre and 1 point on a share nine times in ten, but another choice of orbitals often changes a share by 10 to 60% of itself, and typically moves a centre by 0.1 eV, or by 0.3 for an early metal's d and 0.7 for a metal's p."}, "notes": ["Our DFT code projects the states on free atoms' orbitals, made orthogonal by Löwdin's method, and our own script averages over energy, so counts and shares are approximate.", "A shell's centre is the mean energy of the middle 80% of its filled states, over all its element's atoms, and its marks are the means around their 10% and 90% points. Its count includes its share of the bonds, so a formally empty shell has one too.", "Energies are from the valence-band top, and states are counted down to −12 eV. A shell may have gaps between its marks, so its centre is a mean and needn't be a level. Weight in a distant band can pull a mark far out, and the centre too.", "The shares of the highest filled and the lowest empty state are means over any states that are degenerate with them. Those within 0.3 eV can differ, since a flatter band nearby can outweigh that state.", "The rest of the states lies in shells that aren't named, such as most elements' outer s, or in no orbital, as between the atoms."], "caution": "Some of these results are doubtful; see the notes after them.", "values": {"filled_shells": {"C 2p": {"electrons_per_atom": 2.8, "centre_eV": -5.44, "lower_mark_eV": -9.3, "upper_mark_eV": -2.4}, "H 1s": {"electrons_per_atom": 0.7, "centre_eV": -5.65, "lower_mark_eV": -10.3, "upper_mark_eV": -3.2}, "O 2p": {"electrons_per_atom": 4.5, "centre_eV": -4.48, "lower_mark_eV": -7.7, "upper_mark_eV": -1.6}, "S 3p": {"electrons_per_atom": 3.8, "centre_eV": -4.33, "lower_mark_eV": -8.5, "upper_mark_eV": -1.8}}, "shares_within_0.3_eV_of_the_valence_band_top_percent": {"C 2p": 95, "H 1s": 2, "O 2p": 1, "S 3p": 1, "the rest": 1}, "shares_within_0.3_eV_of_the_conduction_band_bottom_percent": {"C 2p": 68, "O 2p": 23, "S 3p": 7, "the rest": 2}, "shares_of_the_highest_filled_state_percent": {"C 2p": 96, "H 1s": 2, "O 2p": 1, "the rest": 1}, "shares_of_the_lowest_empty_state_percent": {"C 2p": 68, "O 2p": 25, "S 3p": 4, "the rest": 2}}, "structure": {"cell": {"a": 4.988, "b": 7.679, "c": 15.224, "alpha": 88.31, "beta": 88.07, "gamma": 77.56}, "sites": [["C", "2i", 0.0224, 0.2652, 0.4724], ["C", "2i", 0.0519, 0.1723, 0.5589], ["C", "2i", 0.1375, 0.1668, 0.9562], ["C", "2i", 0.1344, 0.7482, 0.7892], ["C", "2i", 0.1389, 0.4568, 0.8728], ["C", "2i", 0.1802, 0.7601, 0.3902], ["C", "2i", 0.1642, 0.0111, 0.6878], ["C", "2i", 0.2478, 0.0422, 0.6031], ["C", "2i", 0.2515, 0.606, 0.522], ["C", "2i", 0.309, 0.297, 0.9218], ["C", "2i", 0.3085, 0.877, 0.7527], ["C", "2i", 0.3052, 0.591, 0.8395], ["C", "2i", 0.3716, 0.6225, 0.4379], ["C", "2i", 0.375, 0.4845, 0.5853], ["H", "2i", -0.0256, 0.2314, 1.0017], ["H", "2i", -0.0316, 0.8195, 0.8324], ["H", "2i", -0.0311, 0.5232, 0.9159], ["H", "2i", 0.0336, 0.7006, 0.7348], ["H", "2i", 0.0378, 0.1163, 0.9024], ["H", "2i", 0.0423, 0.4095, 0.8171], ["H", "2i", 0.2608, 0.052, 0.9908], ["H", "2i", 0.2756, 0.4736, 0.6491], ["H", "2i", 0.3811, 0.9429, 0.8074], ["H", "2i", 0.4018, 0.6397, 0.8949], ["H", "2i", 0.4098, 0.3445, 0.9764], ["H", "2i", 0.4425, 0.9696, 0.5763], ["H", "2i", 0.4754, 0.2288, 0.878], ["H", "2i", 0.4758, 0.5238, 0.7967], ["H", "2i", 0.492, 0.8022, 0.7186], ["O", "2i", 0.1821, 0.2471, 0.4095], ["S", "2i", 0.1602, 0.8565, 0.2881]], "relaxed_in": "r²SCAN+rVV10", "starting_structure": "a measured one from the Crystallography Open Database"}, "ground_state": {"method": "r²SCAN+rVV10", "program": "our DFT code", "energy_above_hull_meV_per_atom": 138, "magnetic_order": "none"}, "notes_on_the_results": {"notes": ["What a shell has below the lowest energy that is counted, as in the 2s bands of N, O and F, is left out, so its count can be short. That limit may run through a band here, so the marks and centres of H 1s may depend on it.", "The remaining notes are on the crystal's structure and ground state.", "Its volume ends 8% smaller than in the measured structure from which it began. The calculation leaves out thermal and zero-point expansion.", "In our tests on crystals of molecules, so narrow a gap in r²SCAN+rVV10 was typically 25 to 40% narrower than HSE06's, which may itself be too narrow."]}, "run_times": {"this_property": ["Our DFT code, r²SCAN+rVV10 single point with density of states (62 atoms, 72 k-points, 384-point k-mesh for the density of states): 2.2 min on 16 vCPUs (AMD EPYC)."]}}